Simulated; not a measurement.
{"formula": "Al4SnTe7", "space_group": "Pmn2_1", "property": "orbital make-up of the electronic states", "method": {"name": "r²SCAN+rVV10, with Löwdin's projections of the states", "program": "our DFT code", "known_error": "In our tests on 61 crystals, our DFT code and VASP agreed within 0.05 eV on a centre and 1 point on a share nine times in ten, but another choice of orbitals often changes a share by 10 to 60% of itself, and typically moves a centre by 0.1 eV, or by 0.3 for an early metal's d and 0.7 for a metal's p."}, "notes": ["Our DFT code projects the states on free atoms' orbitals, made orthogonal by Löwdin's method, and our own script averages over energy, so counts and shares are approximate.", "A shell's centre is the mean energy of the middle 80% of its filled states, over all its element's atoms, and its marks are the means around their 10% and 90% points. Its count includes its share of the bonds, so a formally empty shell has one too.", "Energies are from the valence-band top, and states are counted down to −17 eV. A shell may have gaps between its marks, so its centre is a mean and needn't be a level. Weight in a distant band can pull a mark far out, and the centre too.", "The shares of the highest filled and the lowest empty state are means over any states that are degenerate with them. Those within 0.3 eV can differ, since a flatter band nearby can outweigh that state.", "The rest of the states lies in shells that aren't named, such as most elements' outer s, or in no orbital, as between the atoms.", "These states are calculated without spin–orbit coupling, which would split Sn 5p and Te 5p.", "The remaining notes are on the crystal's structure and ground state.", "The gap in r²SCAN+rVV10 is typically 20 to 30% too narrow, by our tests."], "values": {"filled_shells": {"Al 3p": {"electrons_per_atom": 1.8, "centre_eV": null, "lower_mark_eV": null, "upper_mark_eV": -1.4}, "Sn 5s": {"electrons_per_atom": 1.9, "centre_eV": -5.94, "lower_mark_eV": -8.3, "upper_mark_eV": -1.4}, "Sn 5p": {"electrons_per_atom": 1.9, "centre_eV": null, "lower_mark_eV": null, "upper_mark_eV": -0.8}, "Te 5s": {"electrons_per_atom": 1.7, "centre_eV": -10.89, "lower_mark_eV": -11.9, "upper_mark_eV": -6.4}, "Te 5p": {"electrons_per_atom": 4.4, "centre_eV": -2.35, "lower_mark_eV": -5.1, "upper_mark_eV": -0.5}}, "shares_within_0.3_eV_of_the_valence_band_top_percent": {"Te 5p": 90, "Al 3p": 4, "Te 5s": 2, "Sn 5p": 1, "the rest": 3}, "shares_within_0.3_eV_of_the_conduction_band_bottom_percent": {"Sn 5p": 40, "Te 5p": 20, "Al 3p": 13, "Te 5s": 6, "Sn 5s": 1, "the rest": 20}, "shares_of_the_highest_filled_state_percent": {"Te 5p": 95, "Al 3p": 1, "the rest": 3}, "shares_of_the_lowest_empty_state_percent": {"Sn 5p": 55, "Te 5p": 13, "Al 3p": 11, "Te 5s": 9, "the rest": 11}}, "structure": {"cell": {"a": 16.596, "b": 7.197, "c": 6.816}, "sites": [["Al", "4b", 0.1249, 0.161, 0], ["Al", "4b", 0.2472, 0.6788, 0.0067], ["Sn", "2a", 0, 0.4584, 0.5389], ["Te", "2a", 0, 0.3669, 0.1021], ["Te", "4b", 0.1174, 0.1564, 0.6099], ["Te", "4b", 0.1176, 0.8284, 0.1333], ["Te", "4b", 0.2396, 0.674, 0.6154]], "relaxed_in": "r²SCAN+rVV10", "starting_structure": "a calculated one from the Alexandria database"}, "ground_state": {"method": "r²SCAN+rVV10", "program": "our DFT code", "energy_above_hull_meV_per_atom": 36, "magnetic_order": "none"}, "notes_on_the_results": {"notes": ["Part of Al 3p lies far down, among the s bands, which pull its lower mark down to −11.3 eV, and can pull its centre too, which comes out at −4.78 eV, so neither is given as a value.", "Part of Sn 5p lies far down, among the s bands, which pull its lower mark down to −8.2 eV, and can pull its centre too, which comes out at −2.49 eV, so neither is given as a value."]}, "run_times": {"this_property": ["Our DFT code, r²SCAN+rVV10 single point with density of states (24 atoms, 48 k-points, 256-point k-mesh for the density of states): 3.2 min on 16 vCPUs (AMD EPYC)."]}}